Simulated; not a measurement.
{"formula": "Tl2Mn2VSe4", "space_group": "C2/m", "property": "magnetic ground state among collinear orders", "method": {"name": "r²SCAN", "program": "dft", "known_error": "On insulators without a U in our tests, it told rightly whether a magnet has a net moment or is an antiferromagnet in 124 of 135, missed measured ordered moments by 0.4 μB on average, and gave an order to 9 of 22 that really have none. Its competing phases and elements may have used any of our builds. Put on one zero, their energies agreed within 0.13 meV per atom in nine of ten, but about one magnetic run in fifty ended in another state."}, "notes": ["The moments are spins alone, and a site's is that within a sphere whose radius is about 0.4 of its atom's shortest bond.", "A label such as Se1 counts that element's sites, in the structure's order.", "The values with spin–orbit coupling rest on a further run, with no atom moved and the spins started along c. All the others leave it out.", "With spin–orbit coupling a gap in r²SCAN is usually too narrow, so it needn't be nearer the real one than the gap without."], "caution": "Some of these results are doubtful; see the notes after them.", "structure": {"cell": {"a": 14.696, "b": 4.008, "c": 7.805, "beta": 107.26}, "sites": [["Tl", "4i", 0.1251, 0, 0.5447], ["Mn", "4i", 0.3289, 0, 0.0295], ["V", "2a", 0, 0, 0], ["Se", "4i", 0.1949, 0, 0.174], ["Se", "4i", 0.4914, 0, 0.2284]], "relaxed_in": "r²SCAN", "starting_structure": "a calculated one from the Alexandria database"}, "values": {"magnetic_order": "antiferromagnetic", "kind_of_order_is_decided_in_this_method": true, "net_moment_μB_per_formula_unit": 0.0, "site_moments_μB": {"Mn": [4.01, -4.01], "V": [2.44, -2.44], "Se1": [0.03, -0.03], "Se2": [0.04, -0.04]}, "with_spin_orbit": {"sizes_of_spin_moments_μB": {"Mn": 4.01, "V": 2.44}}, "without_it_on_the_same_k_points": {"sizes_of_spin_moments_μB": {"Mn": 4.01, "V": 2.44}}, "list_of_orders": [{"order": "the ground state's order (spins opposed in all of the Mn–Mn pairs at 3.00 Å, all of the Mn–V pairs at 3.28 Å and none at 7.51 Å)", "energy_meV_per_magnetic_atom": -316}, {"order": "spins opposed in all of the Mn–Mn pairs at 3.00 Å, all of the Mn–V pairs at 3.28 Å and all at 7.51 Å", "energy_meV_per_magnetic_atom": -316}, {"order": "spins opposed in all of the Mn–Mn pairs at 3.00 Å, half of the Mn–V pairs at 3.28 Å and half at 7.51 Å", "energy_meV_per_magnetic_atom": -245}, {"order": "Mn opposed to V (spins opposed in none of the Mn–Mn pairs at 3.00 Å, all of the Mn–V pairs at 3.28 Å and all at 7.51 Å)", "energy_meV_per_magnetic_atom": -178}, {"order": "parallel spins", "energy_meV_per_magnetic_atom": 0}]}, "ground_state": {"method": "r²SCAN", "program": "dft", "energy_above_hull_meV_per_atom": 16}, "notes_on_the_results": {"notes": ["By their coarse meshes of k-points, the list's energies can be several meV off.", "Spins are opposed in all of the Mn–Mn pairs at 3.00 Å and in all of the Mn–V pairs at 3.28 Å.", "This is the lowest state found from 22 collinear starts. The list's distances and energies, per Mn or V atom, are from rougher runs with fewer k-points, on one structure close to the final one. With the two compared states relaxed and with the full k-points, this state lies 263 meV per Mn or V atom below parallel spins. The list leaves out further states, from −207 up. In the list, the state at 0 is a metal.", "The ground state's band edges weren't searched for again with spin–orbit coupling, so its gap with that may be too wide.", "Without a U, the gap in r²SCAN of a compound with moments on an open d shell can be several times too narrow."]}}